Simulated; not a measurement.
{"formula": "LiInTe2", "space_group": "I-42d", "property": "relaxed structure and ground state", "method": {"name": "MS2", "program": "VASP 6.6.1", "in_general": "The crystal is relaxed with density functional theory in VASP, a plane-wave PAW code, using MS2, a meta-GGA functional, with spin. DFT starts from a learned potential's guess (PET-MAD or PET-OMat) where that lies near the starting structure, and from the starting structure too where the guess goes far. A few collinear magnetic orders are tried wherever a moment survives, and the relaxation keeps the starting symmetry unless such an order lowers it. All this is at 0 K, for perfectly ordered crystals, without zero-point energy, spin–orbit coupling, a Hubbard U or long-range dispersion forces. VASP gives the energies, forces and stresses, and our own optimiser moves the atoms and the cell, with the stress corrected for the finite cutoff. In our tests, runs on one structure settled in states up to 0.17 eV per atom apart, and volumes were up to 8% too small.", "caveats": ["Spin–orbit coupling, which is left out, may narrow this gap. In our tests on 257 tellurides, pooled over methods from PBE and r²SCAN to hybrids and G₀W₀, it took 0.2 eV off the gap in the median, and up to 0.6."]}, "values": {"volume_Å3_per_atom": 33.14, "density_g_per_cm3": 4.72, "formation_energy_eV_per_atom": -0.635, "band_gap_eV": 1.78, "least_direct_gap_eV": 1.78, "magnetic_order": "none"}, "structure": {"cell": {"a": 6.473, "c": 12.655}, "sites": [["Li", "4a", 0, 0, 0], ["In", "4b", 0, 0, 0.5], ["Te", "8d", 0.2455, 0.25, 0.125]], "relaxed_in": "MS2", "starting_structure": "a calculated one from the Materials Project", "before_relaxation": {"space_group": "I-42d", "cell": {"a": 6.487, "c": 12.648}, "sites": [["Li", "4a", 0, 0, 0], ["In", "4b", 0, 0, 0.5], ["Te", "8d", 0.2435, 0.25, 0.125]]}}, "notes_on_the_results": {"notes": ["Relaxed LiInTe₂: space group I-42d, 8 atoms in the primitive cell, 33.14 Å³ per atom, 4.72 g/cm³", "Neighbours: Li has 4 Te at 2.77 Å [LiTe₄ tetrahedron]. In has 4 Te at 2.80 Å [InTe₄ tetrahedron]. Te has 2 Li at 2.77 Å and 2 In at 2.80 Å.", "Formation energy: −0.635 eV per atom, from bcc Li (space group Im-3m), tetragonal In (space group I4/mmm) and trigonal Te (space group P3_121).", "Magnetism: no moments survive from a start with parallel spins.", "Band gap (MS2): 1.78 eV, direct, at Γ. Spin–orbit coupling, which is left out, may narrow this gap. In our tests on 257 tellurides, pooled over methods from PBE and r²SCAN to hybrids and G₀W₀, it took 0.2 eV off the gap in the median, and up to 0.6."]}, "run_times": {"this_calculation": ["VASP, MS2 single point, 2 runs (8 atoms): 2.1 min (16 k-points, spin-polarised, light settings) and 4.1 min (75 k-points) on 4 vCPUs (AMD EPYC).", "The learned potential PET-OMat, finite-difference Hessian to precondition DFT's relaxation (8 atoms): 16 s on 4 vCPUs (Intel Xeon).", "VASP, MS2 relaxation (8 atoms, 16 k-points, 3 steps): 2.7 min on 16 vCPUs (AMD EPYC).", "VASP, MS2 single point with band energies (8 atoms, 32 k-points, bands at 42 k-points): 7.5 min on 4 vCPUs (AMD EPYC).", "Together these used 99 vCPU-minutes."]}}